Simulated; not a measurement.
{"formula": "K2BaSbF", "space_group": "P4/mmm", "property": "refractive index and optical absorption", "method": {"name": "r²SCAN+rVV10 by independent particles, moved to HSE06's gap, without excitons, local fields, phonons or spin–orbit coupling", "program": "dft", "known_error": "In our tests on 54 crystals with direct gaps over 1.2 eV, it missed the refractive index measured below the gap by 3% on average, while Abbe numbers were about a quarter too high, and absorption near the edge was often only half the measured."}, "notes": ["If p, d or f levels of Sb form a band edge, spin–orbit coupling mixes them, which can shrink the spread between polarisations.", "The onsets share the error of HSE06's gap. In our tests on 150 semiconductors to which it gave 1 to 4 eV, HSE06 missed the measured gap by 0.3 eV on average, and was up to about 1 eV too narrow in ionic ones.", "The remaining notes are on the crystal's structure and ground state.", "Without spin–orbit coupling, a narrow gap in r²SCAN+rVV10 of a compound of Sb, Te, Hg or Tl can be too wide as well as too narrow.", "With spin–orbit coupling a gap in r²SCAN+rVV10 is usually too narrow, so it needn't be nearer the real one than the gap without."], "caution": "Some of these results are doubtful; see the notes after them.", "values": {"refractive_index_at_long_wavelengths": 2.55, "electronic_permittivity": 6.53, "refractive_index_at_589_nm": 2.78, "refractive_index_at_589_nm_by_polarisation": {"across c": 2.84, "along c": 2.69}, "birefringence_at_long_wavelengths": 0.409, "birefringence_at_589_nm": 0.153, "abbe_number": null, "onset_of_direct_absorption_at_1_per_μm_eV": 1.17, "onset_above_band_gap_eV": 0.02, "onset_of_direct_absorption_at_10_per_μm_eV": 2.4, "direct_absorption_at_589_nm_per_μm": 8.0, "efficiency_of_an_ideal_solar_cell_0.5_μm_thick_by_direct_absorption_percent": 32.1}, "structure": {"cell": {"a": 5.177, "c": 5.556}, "sites": [["K", "2e", 0, 0.5, 0.5], ["Ba", "1a", 0, 0, 0], ["Sb", "1c", 0.5, 0.5, 0], ["F", "1b", 0, 0, 0.5]], "relaxed_in": "r²SCAN+rVV10", "starting_structure": "a calculated one from the Alexandria database"}, "ground_state": {"method": "r²SCAN+rVV10", "program": "dft", "energy_above_hull_meV_per_atom": 0, "magnetic_order": "none"}, "notes_on_the_results": {"notes": ["Every transition is moved up by 0.23 eV, which makes the least direct gap 1.15 eV, as in HSE06. That is also its band gap.", "The transition across r²SCAN+rVV10's least direct gap, at Γ, is allowed: its Kane energy 2|p|²/m is 2.97 eV, as a mean over polarisations (4.4 across c and 0.00 along c). That is summed over the 2 transitions within about 0.03 eV of the lowest.", "Some polarisation reaches 1 per μm at 1.16 eV, and at 2.25 eV all of them do, a spread of 1.09 eV. By axis, it is first reached at 1.16 eV across c and 2.25 eV along c.", "Up to 8 eV, the mean ε₂, smoothed by 0.1 eV, has peaks of 9.3 at 3.2 eV, 5.8 at 5.5 eV and 1.4 at 7.8 eV.", "Light of 589 nm lies above the direct gap, so the index there is the real part of a complex one, which we haven't tested and which can change fast with the wavelength. The mean index rises by 0.2995 from 656 to 486 nm, for an Abbe number of 5.9, which doesn't count, since the crystal absorbs at or near those wavelengths.", "Sunlight (AM1.5G) offers 42.7 mA/cm² above the band gap of 1.15 eV, of which a film 500 nm thick on a mirror, with no reflection at its front, absorbs 41.0. With only the radiative loss of a perfect absorber with that gap, a film's efficiency would be 32.1%.", "Spin–orbit coupling, which is left out, narrows the least direct gap by 0.22 eV, and may move the onsets by as much. The absorption at 589 nm could then be much stronger."]}, "run_times": {"this_property": ["HSE06 single point with band energies (5 atoms, 108 k-points, bands at 1 k-point): 12 s on 16 vCPUs (Intel Xeon).", "r²SCAN+rVV10 single point with independent-particle optics (5 atoms, 200 k-points, 100-point k-mesh for the optics, 57 bands, k·p interpolation between the k-points): 19 s on 4 vCPUs (Intel Xeon).", "r²SCAN+rVV10 single point with independent-particle optics (5 atoms, 200 k-points, 1 k-point for the optics, 14 empty bands): 24 s on 4 vCPUs (Intel Xeon).", "Together these used 6.1 vCPU-minutes."]}}